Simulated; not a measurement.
{"formula": "RbBr", "space_group": "Pm-3m", "property": "large polarons", "method": {"name": "r²SCAN+rVV10, by Fröhlich's model and Feynman's solution of it, from the band masses, the Born charges and the vibrations at Γ, with the response to a field in r²SCAN", "program": "dft", "known_error": "In our tests on six simple semiconductors and halides, the electrons' coupling lay within 20% of the value that follows from measurements in five (listed by Devreese, arXiv:cond-mat/0004497) and was half of it in CuCl (whose measured phonon we took from memory), and holes, edges of d or f bands and compounds of Pb, Bi or Po weren't tested."}, "notes": ["Spin–orbit coupling is left out. Where an edge is made of the levels of Br, other than s levels, it can change that carrier's mass severalfold, and the other values change with the mass.", "Masses are in electron masses, at the polar phonons' energy from each band edge, and α is the Fröhlich coupling. The model leaves out short-range forces, which can trap a carrier whatever its α.", "The remaining notes are on the crystal's structure and ground state.", "The gap of a halide in r²SCAN+rVV10 is typically 25 to 35% too narrow, by our tests."], "values": {"electron_frohlich_coupling": 3.29, "electron_polaron_binding_meV": 55, "electron_polaron_mass_m_e": 0.65, "hole_frohlich_coupling": 7.24, "hole_polaron_binding_meV": null, "hole_polaron_mass_m_e": null, "mean_longitudinal_polar_phonon_meV": 16}, "structure": {"cell": {"a": 4.076}, "sites": [["Rb", "1a", 0, 0, 0], ["Br", "1b", 0.5, 0.5, 0.5]], "relaxed_in": "r²SCAN+rVV10", "starting_structure": "a calculated one from the Materials Project"}, "ground_state": {"method": "r²SCAN+rVV10", "program": "dft", "energy_above_hull_meV_per_atom": 0, "magnetic_order": "none"}, "notes_on_the_results": {"notes": ["ε∞ is 2.79 and ε₀ is 6.29, and 1/ε∞ − 1/ε₀, as a mean over directions, is 0.199. The longitudinal polar modes that screen most lie at about 16 meV.", "Electrons, at Γ: the conductivity mass is 0.32, and α uses ⟨√m⟩² = 0.32. Summed over the polar modes, α is 3.29, and with a mean phonon of 16 meV the length √(ħ/2mω) is 27.3 Å. The polaron is bound by 55.1 meV, and its mass is 0.65.", "Holes, at M: the conductivity mass is 1.2, and α uses ⟨√m⟩² = 1.6. Summed over the polar modes, α is 7.24, and with a mean phonon of 16 meV the length √(ħ/2mω) is 12.4 Å. The polaron is bound by 135 meV, and its mass is 120. With the band's anisotropy, the coupling is taken to add to the polaron's mass as α = 9.85 would in a round band. By direction and band, the masses run from about 0.49 to 3.6 or more, so one mass stands for them only roughly. The polaron's binding and mass count as no value, since so strongly coupled a carrier may well trap itself and hop, which a large polaron's model doesn't describe."]}, "run_times": {"this_property": ["r²SCAN+rVV10 finite-difference Γ-point phonons with their ground state (2 atoms, 128 k-points): 14 s on 4 vCPUs (Intel Xeon).", "r²SCAN DFPT permittivity and Born charges with their ground state (2 atoms, 128 k-points, further k-points of its own for the field's response): 11 s on 4 vCPUs (Intel Xeon).", "r²SCAN+rVV10 single point with band energies, 2 runs (2 atoms, 128 k-points, bands at 49 k-points): 4 s each on 4 vCPUs (Intel Xeon).", "Together these used 2.2 vCPU-minutes."]}}